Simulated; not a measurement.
{"formula": "Zr6Fe2Cu", "space_group": "Immm", "property": "relaxed structure and formation energy", "method": {"name": "r²SCAN", "program": "dft", "known_error": "On magnetic metals in our tests, it missed measured formation enthalpies by 0.08 eV per atom and volumes by 2% on average. Its competing phases and elements may have used any of our builds. Put on one zero, their energies agreed within 0.13 meV per atom in nine of ten, but about one magnetic run in fifty ended in another state."}, "notes": ["A learned potential took the relaxation's first steps, and DFT finished it. No distortion of lower symmetry was looked for, except any that an order of spins or orbitals brings, so the crystal may be unstable against one.", "The hull is built from a list of measured and predicted phases of these elements, in the same method. Most of those were relaxed by a learned potential and then loosely by DFT, which in a few left the potential's cell as it was.", "In our tests the cohesive energies of 22 transition metals missed by 0.4 eV per atom on average, and a compound carries its elements' errors in proportion.", "The states at the Fermi level are averaged over about 0.1 eV.", "A label such as Zr1 counts that element's sites, in the structure's order.", "The formation energy is relative to ω-Zr (lower in r²SCAN than its usual form), ferromagnetic bcc Fe and fcc Cu.", "Our list of phases has no other structure of this formula, so none was compared.", "r²SCAN puts the magnetic metals Cr, Fe and Co too low in energy beside many of their compounds, so one that has been made can seem unstable, most of all where that element is among its competing phases. In our tests, the formation energies of CoSb, Co₂P, Zr₂Co, HfCo₂, FeGe, FeSi and Cr₃Si lay about 0.1 to 0.2 eV per atom above measured ones, but those of Pt's alloys with Cr or Fe (CrPt₃, FePt, FePt₃ and Fe₃Pt) lay about as far below."], "caution": "Some of these results are doubtful; see the notes after them.", "structure": {"cell": {"a": 8.683, "b": 8.676, "c": 9.212}, "sites": [["Zr", "8l", 0, 0.3061, 0.2431], ["Zr", "8m", 0.1899, 0, 0.178], ["Zr", "8n", 0.2727, 0.3144, 0], ["Fe", "4g", 0, 0.1673, 0], ["Fe", "4i", 0, 0, 0.3862], ["Cu", "2b", 0, 0.5, 0.5], ["Cu", "2d", 0.5, 0, 0.5]], "relaxed_in": "r²SCAN", "before_relaxation": {"source": "a calculated one from the Alexandria database", "space_group": "Immm", "cell": {"a": 8.317, "b": 8.7, "c": 9.635}, "sites": [["Zr", "8l", 0, 0.3015, 0.229], ["Zr", "8m", 0.1983, 0, 0.1715], ["Zr", "8n", 0.2978, 0.3164, 0], ["Fe", "4g", 0, 0.1676, 0], ["Fe", "4i", 0, 0, 0.3637], ["Cu", "2b", 0, 0.5, 0.5], ["Cu", "2d", 0.5, 0, 0.5]]}}, "values": {"formation_energy_eV_per_atom": 0.031, "energy_above_hull_meV_per_atom": 140, "cohesive_energy_eV_per_atom": 5.23, "band_gap_eV": 0.0, "states_at_fermi_level_per_eV_per_atom": 0.78, "unenhanced_sommerfeld_coefficient_mJ_per_K2_per_mol_of_atoms": 1.84, "density_g_per_cm3": 6.92, "volume_Å3_per_atom": 19.28, "magnetic_order": "antiferromagnetic", "kind_of_order_is_decided_in_this_method": false, "net_moment_μB_per_formula_unit": 0.0, "dimensions_of_bonding": 3, "is_polar": false, "nearest_neighbours_Å": {"Fe–Fe": 2.1, "Zr–Fe": 2.53, "Zr–Cu": 2.8}, "neighbours": {"Zr1": "2 Fe at 2.54 and 2.96 Å, 2 Cu at 2.80 and 2.90 Å and 9 Zr at 3.18 to 3.37 Å", "Zr2": "3 Fe (1 at 2.53 and 2 at 2.74 Å), 1 Cu at 3.15 Å and 10 Zr at 3.18 to 3.39 Å", "Zr3": "3 Fe (1 at 2.69 and 2 at 2.75 Å), 2 Cu at 2.86 and 3.37 Å and 9 Zr at 3.22 to 3.39 Å", "Fe1": "8 Zr (2 at 2.54, 2 at 2.69 and 4 at 2.74 Å), 1 Cu at 2.89 Å and 1 Fe at 2.90 Å", "Fe2": "1 Fe at 2.10 Å and 8 Zr (2 at 2.53, 4 at 2.75 and 2 at 2.96 Å)", "Cu1": "12 Zr (4 at 2.90, 4 at 3.15 and 4 at 3.37 Å) [icosahedron]", "Cu2": "8 Zr (4 at 2.80 and 4 at 2.86 Å) and 2 Fe at 2.89 Å"}, "lowest_mixture_of_other_formulas": [{"formula": "Zr2Cu", "space_group": "I4/mmm", "share_of_atoms": 0.333, "formation_energy_eV_per_atom": -0.128, "structure_is_from": "the Materials Project"}, {"formula": "ZrFe2", "space_group": "Fd-3m", "share_of_atoms": 0.333, "formation_energy_eV_per_atom": -0.199, "structure_is_from": "the Materials Project"}, {"formula": "Zr", "share_of_atoms": 0.333}], "energy_above_that_mixture_meV_per_atom": 140}, "notes_on_the_results": {"notes": ["The magnetic order is undecided, since the lowest states are too close to rank with confidence. DFT often gives a metal weak moments that the real one lacks, so this one's may not be real."]}, "run_times": {"relaxation_and_ground_state": ["The learned potential PET-OMat, first guess at the structure, which DFT may not use (18 atoms): 11 s on 4 vCPUs (AMD EPYC).", "r²SCAN single point, 3 runs (18 atoms): from 33 s (5×5×5 k-mesh, light settings) to 53 s (3×3×3 k-mesh, spin-polarised) on 4 vCPUs (Intel Xeon), summing to 2.2 min.", "r²SCAN single point, 35 runs: from 12 s (18 atoms, 108 k-points, spin-polarised, light settings) to 3.8 min (36 atoms, 96 k-points, spin-polarised, light settings) on 16 vCPUs, summing to 52 min.", "r²SCAN relaxation, 6 runs: from 13 s (18 atoms, 108 k-points, 6 steps) to 4.1 min (18 atoms, 5×5×5 k-mesh, spin-polarised, 21 steps) on 16 vCPUs, summing to 11 min.", "r²SCAN single point with band energies (36 atoms, 128 k-points, bands at 121 k-points, spin-polarised): 3.0 min on 16 vCPUs (AMD EPYC).", "Together these used 18 vCPU-hours."]}}